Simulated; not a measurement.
{"formula": "MgAs4", "space_group": "P4_12_12", "property": "point defect", "of": {"defect": "Si on As's site", "site": ["As", "8b", 0.0692, 0.676, 0.7975]}, "method": {"name": "r²SCAN supercell at one k-point, searched from several starting structures in PBEsol, corrected for its size, and set against HSE06's band edges", "program": "VASP 6.6.1, with our DFT code for the band edges and the permittivity, and pydefect 0.10.1 for the correction", "known_error": "Twenty-four acceptors' levels were 0.26 eV from measured ones on average, and mostly too deep; formation energies were 0.5 eV off for Schottky and Frenkel pairs, nearly all in halides, and a like calculation of neutral oxygen vacancies was 0.8 eV off."}, "notes": ["The remaining notes are on the crystal's structure and ground state.", "The gap in r²SCAN is typically 20 to 30% too narrow, by our tests."], "caution": "Some of these results are doubtful; see the notes after them.", "structure": {"cell": {"a": 5.435, "c": 15.895}, "sites": [["Mg", "4a", 0.1974, 0.1974, 0], ["As", "8b", 0.0205, 0.9007, 0.1251], ["As", "8b", 0.0692, 0.676, 0.7975]], "relaxed_in": "r²SCAN", "starting_structure": "a measured one from the Crystallography Open Database"}, "values": {"host_band_gap_eV": 1.47, "stable_charges": [1, 0, -1], "transition_levels": [{"charges": "+1/0", "above_valence_band_eV": 0.2, "below_conduction_band_eV": 1.27}, {"charges": "0/-1", "above_valence_band_eV": 0.35, "below_conduction_band_eV": 1.12}], "formation_energy_with_fermi_level_at_valence_band_top_eV": {"+1": 0.96, "0": 1.15, "-1": 1.5}, "formation_energy_with_fermi_level_in_mid_gap_eV": 0.77, "growth_for_these_energies": {"favours_the_defect": "most", "chemical_potentials_from_elements_at_0_K_eV": {"Si": -0.25, "As": -0.04}, "in_equilibrium_with": ["solid SiAs₂ from the Materials Project", "solid MgSiAs₂ from the Materials Project"]}, "unpaired_electrons": {"+1": 0, "0": 1, "-1": 0}, "capture_of_a_carrier": {"charge_before": 0, "captures": "electron", "zero_phonon_line_eV": 1.12, "relaxation_energy_eV": 0.37, "mean_phonon_energy_meV": 29, "huang_rhys_factor": 12.9, "classical_barrier_to_nonradiative_capture_eV": 0.39, "emission_peak_if_radiative_eV": 0.76, "emission_width_at_300_K_eV": 0.34}}, "ground_state": {"method": "r²SCAN", "program": "our DFT code", "energy_above_hull_meV_per_atom": 0, "magnetic_order": "none"}, "notes_on_the_results": {"notes": ["Charges from +1 to −1 were calculated, in a supercell of 80 atoms whose images lie 10.9 Å apart. There, at one mean-value k-point, away from Γ, VASP relaxed ten defect structures with PBEsol, and then, with r²SCAN, the best at each charge that the defect held. A relaxation stops, often at its first step in the second functional, once it is predicted to gain under 4 meV more in the first or 8 meV in the second, and that gain is counted. One that runs out of steps may have up to 50 meV left. The size correction (after Kumagai and Oba) uses a static permittivity of 12.5 to 15.4 by axis. Of two sites it is on the one that is lowest at a charge of −1, by 0.72 eV in PBEsol. Its other charges were started only there, and on another site its levels may differ.", "Aligned by the mean electrostatic potential, HSE06's valence-band top lies 0.19 eV below r²SCAN's, and its conduction-band bottom 0.14 eV above r²SCAN's, whose gap is 1.14 eV with the supercell's settings. Unless it is said below, a deep level stays put while those edges move, so its depth changes by that edge's shift.", "At a charge of −1, it has 3 As at 2.38 to 2.42 Å and 1 Mg at 2.77 Å, where As had 3 As at 2.42 to 2.47 Å and 1 Mg at 2.96 Å. At a charge of 0, with one unpaired electron and 37% of the atoms' spin on one Si, it has 3 As at 2.34 to 2.39 Å, where As had 3 As at 2.42 to 2.47 Å. At a charge of +1, it has 3 As at 2.28 to 2.34 Å, where As had 3 As at 2.42 to 2.47 Å, and lies 0.8 Å off the site.", "At a charge of 0 the defect can capture an electron from the conduction-band bottom, which frees 1.12 eV. The atoms then move, by 2.1 amu^½ Å in mass-weighted distance, and give 0.37 eV to phonons, so the emission peaks at 0.76 eV. Of that relaxation, 0.03 eV is the correction for the cell's size, mostly for the ions' polarisation beyond it. The motion and its forces are only those within the cell. By the forces that set off that motion, the phonons' mean energy is 29 meV, and so the Huang–Rhys factor is 13. That makes the band 0.24 eV wide at half its height in the cold, and 0.34 eV at 300 K. The two states' parabolas cross 0.39 eV up, which is the classical barrier to capture without light. Any error in HSE06's gap passes into these energies. Stiff modes rule the phonons' mean energy, so the Huang–Rhys factor is a lower bound. In our tests in GaN, this method's emission peaks were 0.15 to 0.9 eV too low.", "The charge 0 is stable by only 0.07 eV, which is within this method's error, so it may not be stable at all. Only the nearest neighbours are listed, so longer bonds may be left out."]}, "run_times": {"this_property": ["Our DFT code, r²SCAN single point (20 atoms, 18 k-points): 17 s on 4 vCPUs (Intel Xeon).", "Our DFT code, HSE06 single point with band energies (20 atoms, 36 k-points, bands at 3 k-points): 4.5 min on 16 vCPUs (Intel Xeon).", "Our DFT code, r²SCAN single point with band energies (20 atoms, 36 k-points, bands at 4 k-points): 36 s on 4 vCPUs (Intel Xeon).", "Our DFT code, r²SCAN DFPT Γ-point phonons, permittivity and Born charges with their ground state (20 atoms, 50 k-points, further k-points of its own for the field's response): 3.2 min on 16 vCPUs (AMD EPYC).", "pydefect, finite-size charge corrections, 11 runs: 2 to 3 s each on 4 vCPUs (AMD EPYC), summing to 23 s.", "Its runs, timed or not, include those on the perfect crystal, and any on an element, but not those behind its hull of competing phases."]}}